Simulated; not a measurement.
{"formula": "LaFe4P12", "space_group": "Im-3", "property": "electron–phonon coupling and superconductivity", "method": {"name": "An attempt at harmonic phonons and their coupling to the electrons by linear response in r²SCAN, without spin–orbit coupling, and then at the isotropic Eliashberg equations, with an assumed μ* of 0.13, the conventional value (arXiv:cond-mat/9604124), which we take at the phonons' root mean square energy", "program": "dft"}, "notes": ["The DFT code relaxed the crystal again in r²SCAN, where its volume is the same. Linear response gave its harmonic phonons and their coupling to the electrons, on a mesh that stands for a supercell 14 Å wide. The electrons' smearing of 0.4 eV, with which the phonons were calculated, can hide a weak charge-density wave. For the sums over the Fermi surface, the phonons and their coupling were interpolated onto a much denser mesh."], "caution": "Some of these results are doubtful; see the notes after them.", "values": {"electron_phonon_coupling_lambda": null, "superconducting_temperature_K": null}, "structure": {"cell": {"a": 7.804}, "sites": [["La", "2a", 0, 0, 0], ["Fe", "8c", 0.25, 0.25, 0.25], ["P", "24g", 0, 0.1514, 0.3537]], "relaxed_in": "r²SCAN", "starting_structure": "a measured one from the Crystallography Open Database"}, "measured": ["The measured superconducting critical temperature is about 4.1 K (quoted by Nakai et al., arXiv:cond-mat/0510103, 2005).", "The measured Sommerfeld coefficient is 52 mJ/K² per mole of formula units, at low temperatures, by thermal-relaxation calorimetry, on a polycrystal (Matsuhira et al., Journal of the Physical Society of Japan, 2009).", "A measured coefficient includes the enhancement of the electrons' mass by phonons and by spin fluctuations."], "ground_state": {"method": "r²SCAN", "program": "dft", "energy_above_hull_meV_per_atom": 0, "magnetic_order": "none"}, "notes_on_the_results": {"notes": ["No value is given. Its Fermi surface has features that are too fine for the mesh. There were 2 runs, in which the phonons' mesh, the k-points and the Fermi surface's mesh stood for supercells of the following widths. At 14, 27 and 81 Å, the Fermi surface wasn't well resolved, and λ was 0.90. At 14, 27 and 108 Å, the Fermi surface wasn't well resolved, and λ was 0.91. No larger mesh was tried, by our limits on a calculation's memory and time.", "The run's numbers follow all the same. They may be far off.", "Coupling: λ = 0.91, with 0.63 states per eV per atom at r²SCAN's Fermi level. The density of states is averaged over much less than 0.1 eV, and a mean over that range differs from it. The phonons that couple have a logarithmic mean of 33.5 meV and a root mean square of 36.5 meV, so λ⟨ω²⟩ = 1208 meV². That product goes inversely as the mass of the atoms that move, so it weighs light atoms most, and compares the strength of scattering only between crystals of like masses. The highest phonon is 53.0 meV.", "Phonons under 36.5 meV give half of λ. By wavevector, the 37% of the zone that couples most strongly gives half. The three lowest of the 51 branches give 4%. By the atoms that move, La gives 0.03, Fe gives 0.22 and P gives 0.66.", "Transition: the isotropic Eliashberg equations give 19.1 K with an assumed repulsion of μ* = 0.13 at the phonons' root mean square energy, 23.4 K with 0.10 and 15.1 K with 0.16. McMillan's formula gives 19.4 K, and Allen and Dynes's 20.3 K.", "The anisotropic equations, which let the gap vary over the Fermi surface as it can in a clean crystal, and follow the density of states away from the Fermi level, give 17.8 K. At a quarter of that temperature, the middle 90% of the states at the Fermi level have gaps of 1.74 to 3.28 meV, a spread of 55% of their mean. They fall into two groups, with about 10% of the states near 1.74 and the rest near 2.91 meV.", "The coupling makes the electrons 1 + λ = 1.91 times as heavy, and with that their heat capacity over the temperature is γ = 47.96 mJ/(mol K²) per formula unit. The bands alone give a plasma energy of E = 1.7 eV and a Fermi speed of v = 0.15 × 10⁶ m/s, in the mean over directions. Without defects, the London penetration depth is then ħc√(1 + λ)/E = 163 nm. Mitrović's fit gives a superconducting gap of Δ = 3.1 meV for the isotropic transition, and so a coherence length of ħv/(πΔ(1 + λ)) = 5.48 nm. The isotropic gap and coherence length may be far off in a crystal with two groups of gaps.", "With an eighth of the points on the mesh for the Fermi surface, λ comes out within 1%, and the transition 0.1 K higher. The density of states on the mesh for the Fermi surface is 15% above the converged one, so λ is probably about as much too high. The figure that is given for the states at the Fermi level is the converged one, and not the mesh's. These numbers are from the run at 14, 27 and 108 Å.", "The remaining notes are on the crystal's structure and ground state.", "The ground state's Fermi level lies about 1.0 eV below a gap of about 0.4 eV, with 1 hole between them for every 17 atoms."], "on_the_method": {"known_error": "In our tests on 39 superconductors it gave 0.3 to 5.5 times the measured transition temperature, and typically 1.3 times, on 20 its λ was typically 1.5 times the value inferred from experiment, and a few metals that hardly superconduct, or don't, got transitions of up to 12 K. Those runs had passed the checks that this one failed."}}, "run_times": {"this_property": ["r²SCAN single point, 2 runs (17 atoms): 7 s (32 k-points) and 26 s (8×8×8 k-mesh) on 4 vCPUs (Intel Xeon).", "r²SCAN relaxation (17 atoms, 6×6×6 k-mesh, 2 steps): 6 s on 16 vCPUs (AMD EPYC).", "r²SCAN DFPT electron–phonon coupling with its ground state, Boltzmann resistivity and Eliashberg equations, 2 runs (17 atoms, 4×4×4 k-mesh, 2×2×2 q-mesh): 28 min (12×12×12 fine k- and q-mesh) and 30 min (16×16×16 fine k- and q-mesh) on 60 vCPUs (Intel Xeon).", "Together these used 58 vCPU-hours."]}}